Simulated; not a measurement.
{"material": "amorphous Si₁₈Te₈₂", "nominal_atomic_percent": {"Si": 18.0, "Te": 82.0}, "how_its_cells_were_made": "A learned potential (a NEP) cooled 6 melts of about 100 atoms (starting temperature 1200 K) at 0.7 K/ps, under 0.3 GPa, and another, PET-MAD, annealed them. VASP, in r²SCAN+rVV10 without spin, then relaxed each glass's atoms and volume at 0 K. The melts were cooled under a load, which was chosen to bring six trial glasses near their measured densities. So fast a quench leaves more disorder than a real glass has, and the composition may really crystallise or unmix.", "cell": "Number 3 of 6. One cell's values scatter about the glass's.", "atoms_in_the_cell": {"Si": 18, "Te": 82}, "structure": {"method": "A learned potential's quench, last relaxed in r²SCAN+rVV10 by our DFT code.", "cubic_cell_side_angstrom": 15.262, "positions_angstrom": {"Si": [[12.0, 13.12, 9.68], [14.81, 9.37, 4.96], [10.6, 3.8, 2.57], [9.56, 10.16, 14.44], [0.75, 3.24, 7.82], [11.06, 7.23, 12.81], [1.91, 7.49, 13.78], [11.9, 10.04, 14.5], [9.3, 1.56, 5.1], [5.23, 11.85, 0.65], [0.71, 3.83, 12.93], [3.69, 5.51, 7.16], [14.58, 15.02, 11.89], [8.11, 2.35, 11.61], [5.8, 2.71, 5.23], [1.84, 9.27, 2.02], [9.21, 12.25, 2.04], [10.28, 4.72, 9.99]], "Te": [[0.88, 9.17, 7.1], [6.06, 0.97, 11.12], [3.1, 2.07, 2.13], [14.9, 5.12, 11.09], [14.17, 2.0, 13.14], [9.07, 1.49, 13.78], [3.75, 4.06, 0.32], [2.29, 12.0, 10.12], [0.57, 14.79, 3.08], [3.55, 13.68, 0.77], [8.15, 5.4, 15.1], [1.67, 11.81, 6.95], [6.89, 2.92, 14.9], [8.58, 10.93, 7.21], [14.01, 11.69, 9.14], [11.64, 1.82, 6.12], [12.67, 8.16, 11.01], [1.18, 5.73, 7.36], [10.13, 7.43, 7.26], [12.1, 7.57, 15.07], [6.75, 10.46, 9.25], [5.28, 7.45, 1.3], [8.06, 3.67, 5.77], [4.38, 9.9, 2.3], [2.54, 12.56, 12.91], [0.51, 14.88, 9.74], [12.02, 5.52, 8.31], [4.43, 7.29, 13.92], [5.81, 1.13, 7.22], [5.88, 10.83, 13.69], [11.19, 7.81, 4.73], [5.58, 1.33, 3.09], [6.91, 13.25, 1.92], [3.19, 3.24, 12.9], [4.9, 7.73, 7.39], [11.72, 4.32, 4.78], [10.83, 13.34, 0.37], [12.07, 14.58, 11.74], [14.91, 0.52, 0.62], [6.05, 13.06, 9.79], [9.05, 9.74, 1.65], [5.34, 15.12, 13.86], [8.58, 14.12, 10.33], [4.22, 13.51, 4.58], [2.63, 2.31, 9.37], [1.81, 7.03, 3.14], [3.65, 9.56, 10.44], [12.26, 9.61, 8.26], [12.25, 3.98, 0.66], [0.39, 5.67, 14.69], [1.76, 7.68, 11.25], [13.75, 13.28, 6.24], [8.14, 6.02, 9.71], [12.82, 11.55, 1.09], [4.59, 4.33, 9.15], [0.93, 9.53, 14.96], [0.15, 1.9, 5.92], [15.14, 13.17, 13.57], [9.7, 2.28, 9.64], [8.83, 5.62, 2.52], [14.01, 3.13, 9.4], [12.46, 10.43, 5.4], [13.16, 14.15, 3.65], [7.07, 10.25, 4.9], [4.07, 4.49, 4.88], [3.38, 15.19, 6.57], [8.28, 12.2, 13.66], [8.8, 8.39, 12.79], [14.27, 2.81, 2.14], [14.32, 7.15, 3.88], [11.37, 14.23, 7.46], [0.61, 11.03, 3.34], [6.49, 7.55, 5.07], [11.12, 4.76, 12.37], [13.28, 10.5, 12.44], [9.99, 12.92, 4.35], [10.0, 11.65, 10.1], [7.12, 4.7, 12.02], [4.2, 11.09, 5.96], [9.66, 1.47, 2.58], [7.94, 14.7, 5.58], [2.87, 0.15, 12.66]]}}, "density": {"method": "The volume that VASP's r²SCAN+rVV10 gave after the learned potential's quench.", "known_error": "It was about 4% under the measured density in 32 chalcogenide glasses and films.", "g_per_cm3": 5.12}, "thermal_conductivity": {"method": "Calculated by the harmonic theory of Allen and Feldman, in r²SCAN+rVV10 without spin, by our plane-wave PAW DFT code. That relaxed the cell's atoms again at its volume, to 0.003 eV/Å, and found its force constants by perturbation theory, at 300 eV and Γ. They were interpolated to 4×4×4 wavevectors, with the long-ranged forces of the Born charges. A mode's diffusivity sums its couplings to the others by the heat flux, and we gave that sum's delta function a Gaussian's standard deviation of 0.29 meV, which is four spacings of the lower half of the modes. The modes have Bose–Einstein statistics, and the structure is frozen at every temperature. Anharmonicity, the long free paths of sound waves, any electrons' heat and a film's interfaces are left out.", "known_error": "It usually reads low, and it failed its check on changes. For about 35 chalcogenide glasses and films at room temperature, it gave a median of about 0.75 of the measured value, and 0.6 to 1.15 for eight in ten. Most bulk selenides read about 0.7, as did Ge₂Sb₂Te₅, the best-measured film, while one laboratory's films and two Te-rich glasses mostly read high. It followed the changes among bulk Ge–Ga–Se glasses, but among like tellurides it did worse than assuming none. Other temperatures are unchecked, and many such glasses soften or crystallise below 600 K.", "at_300_k_w_per_m_k": 0.123, "along_x_y_and_z_at_300_k_w_per_m_k": [0.118, 0.132, 0.119], "by_temperature_w_per_m_k": {"100 K": 0.116, "150 K": 0.12, "200 K": 0.122, "250 K": 0.122, "300 K": 0.123, "400 K": 0.124, "500 K": 0.124, "600 K": 0.124}}, "dielectric_response": {"method": "Perturbation theory in r²SCAN+rVV10 by our DFT code, on one shifted k-point, with the ions' part from the harmonic modes at Γ. One soft mode can dominate that part in a cell.", "known_error": "These weren't checked against measurements, and defect levels in a quenched cell's gap can inflate them. In 99 chalcogenide cells the electronic constant was a median 6% above that of a method in VASP, and the static one 9%. In this cell, the program warned that the k-points may be too few for this response.", "electronic_dielectric_constant": 13.8, "static_dielectric_constant": 30.4, "mean_born_charges_e": {"Si": 2.12, "Te": -0.47}}, "run_times": ["r²SCAN+rVV10 relaxation, perturbation theory with a field and Allen–Feldman sums in our DFT code (100 atoms): 3,113 s on 16 vCPUs (AMD EPYC)."]}